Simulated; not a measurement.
{"formula": "Mg5Ga2", "space_group": "Ibam", "property": "Bader charges", "method": {"name": "r²SCAN, with Bader's analysis of the density", "program": "our DFT code", "known_error": "In our tests on over 100 crystals, our DFT code's and VASP's mean charges of an element differed by 0.01 e in the median, and by about 0.3 e at most, in perchlorates, where our DFT code's match a calculation with all the electrons."}, "notes": ["A Bader charge is not an oxidation state: in a salt it's usually smaller, and in an alloy it also counts how the atoms share the space.", "Our own script averages the atoms' charges, and gives any maximum of the density on a bond between two like atoms of a non-metal or metalloid to those atoms.", "Electrons between the atoms, as in an electride, count as an atom's unless the density has a maximum there."], "values": {"mean_charges_e": {"Mg": 1.41, "Ga": -3.53}, "mean_basin_volumes_Å3": {"Mg": 8.2, "Ga": 50.1}}, "structure": {"cell": {"a": 6.926, "b": 13.586, "c": 5.996}, "sites": [["Mg", "4a", 0, 0, 0.25], ["Mg", "8g", 0, 0.2324, 0.25], ["Mg", "8j", 0.1547, 0.416, 0], ["Ga", "8j", 0.2363, 0.6222, 0]], "relaxed_in": "r²SCAN", "starting_structure": "a measured one from the Crystallography Open Database"}, "ground_state": {"method": "r²SCAN", "program": "our DFT code", "energy_above_hull_meV_per_atom": 0, "magnetic_order": "none"}, "run_times": {"this_property": ["Our DFT code, r²SCAN single point with Bader charges (14 atoms, 320 k-points): 13 s on 16 vCPUs (AMD EPYC)."]}}